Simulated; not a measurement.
{"series": "Knocking atoms off Si₀.₅Ge₀.₅(100)-(2×1), with one H on each dimer atom, then modified (added HF: 4 in the cell, or 3.3 per nm²), along the normal", "what_changes": "the kicked atoms", "about": "These values are gathered from the members' own records, and the series may have further members that aren't given here. A pair of members is compared in the methods that have both. The methods disagree on it if two put it in opposite orders, each by more than any stated margin, and it's otherwise too close to tell if one is within that margin. Signs are counted likewise. A percentage is null where the mean size is within the margin. Agreement between methods doesn't show that they're right.", "quantities": [{"quantity": "the least kick that takes it off, in eV", "methods_and_checks": ["Molecular dynamics in r²SCAN in VASP, on few k-points, with each threshold found to within 3%. Where surfaces are compared, each has one site, chosen for its few bonds to the host, and beside a foreign atom if any is. It needn't be the easiest site. A group's atoms all get the same velocity, and the threshold for a recoil of just one of them could be quite different. A sample was searched again in other functionals. Three thresholds in r²SCAN were checked against electron-beam damage. A threshold's largest part is the energy to free an atom, which was checked by 24 elements' cohesive energies, without zero-point or spin–orbit terms. In r²SCAN those are a mean of 0.36 eV (6%) off, and the differences between elements 0.51 eV (25%), of which 94% have the right sign. The three thresholds meet the marks that were set beforehand, and those differences miss theirs, of 20%. Neither check has a surface of this sort, so it's unchecked."], "members": [{"member": "F from atom 77, with 1 bond to Si", "note": "Its own record lists doubts.", "r²SCAN": 8.17}, {"member": "GeHSiF₃ from atom 67, with 2 bonds to Ge", "note": "Its own record lists doubts.", "r²SCAN": 6.12}, {"member": "GeH₂ from atom 65, with 2 bonds to Si", "r²SCAN": 6.2}, {"member": "H from atom 83, with 1 bond to Ge", "r²SCAN": 3.27}, {"member": "SiF₃ from atom 70, with 1 bond to Ge", "r²SCAN": 4.4, "PBEsol": 4.16, "RPBE": 3.4}, {"member": "SiHF from atom 68, with 2 bonds to Ge", "r²SCAN": 5.34}]}, {"quantity": "the frozen removal energy, in eV", "methods_and_checks": ["In VASP, on few k-points. The energy to take the kicked atoms far away with every atom frozen, theirs and the slab's, as single points on the r²SCAN structure. The slab and the free atoms are each neutral, and each the lowest that a few starting spins led to. The other methods start from r²SCAN's electronic states, and only rVV10 has long-range dispersion. Nothing relaxes, so it's more than a desorption energy. It can't be measured."], "members": [{"member": "F from atom 77, with 1 bond to Si", "note": "Its own record lists doubts.", "r²SCAN": 6.7, "r²SCAN+rVV10": 6.73, "PBEsol": 7.0, "RPBE": 6.38, "HSE06": 6.57}, {"member": "GeHSiF₃ from atom 67, with 2 bonds to Ge", "note": "Its own record lists doubts.", "r²SCAN": 4.27, "r²SCAN+rVV10": 4.62, "PBEsol": 4.19, "RPBE": 3.21, "HSE06": 4.14}, {"member": "GeH₂ from atom 65, with 2 bonds to Si", "r²SCAN": 4.58, "r²SCAN+rVV10": 4.79, "PBEsol": 4.58, "RPBE": 3.75, "HSE06": 4.55}, {"member": "H from atom 83, with 1 bond to Ge", "r²SCAN": 3.19, "r²SCAN+rVV10": 3.21, "PBEsol": 3.19, "RPBE": 2.97, "HSE06": 3.17}, {"member": "SiF₃ from atom 70, with 1 bond to Ge", "r²SCAN": 3.01, "r²SCAN+rVV10": 3.21, "PBEsol": 3.06, "RPBE": 2.53, "HSE06": 2.98}, {"member": "SiHF from atom 68, with 2 bonds to Ge", "r²SCAN": 4.15, "r²SCAN+rVV10": 4.37, "PBEsol": 4.02, "RPBE": 3.25, "HSE06": 4.08}], "agreement": {"margin": 0.1, "all methods": {"on_each_member's_sign": {"agree": 6, "disagree": 0}, "on_each_pair's_order": {"agree": 13, "disagree": 0, "too_close_to_tell": 2}}, "r²SCAN+rVV10 against r²SCAN": {"on_each_member's_sign": {"agree": 6, "disagree": 0}, "on_each_pair's_order": {"agree": 14, "disagree": 0, "too_close_to_tell": 1}, "mean_difference": 0.172, "mean_absolute_difference_as_percent_of_the_mean_size": 4.0, "mean_absolute_difference_in_changes_between_members_as_percent_of_their_mean_size": 9.8}, "PBEsol against r²SCAN": {"on_each_member's_sign": {"agree": 6, "disagree": 0}, "on_each_pair's_order": {"agree": 15, "disagree": 0}, "mean_difference": 0.0233, "mean_absolute_difference_as_percent_of_the_mean_size": 2.2, "mean_absolute_difference_in_changes_between_members_as_percent_of_their_mean_size": 11.2}, "RPBE against r²SCAN": {"on_each_member's_sign": {"agree": 6, "disagree": 0}, "on_each_pair's_order": {"agree": 14, "disagree": 0, "too_close_to_tell": 1}, "mean_difference": -0.635, "mean_absolute_difference_as_percent_of_the_mean_size": 14.7, "mean_absolute_difference_in_changes_between_members_as_percent_of_their_mean_size": 27.7}, "HSE06 against r²SCAN": {"on_each_member's_sign": {"agree": 6, "disagree": 0}, "on_each_pair's_order": {"agree": 14, "disagree": 0, "too_close_to_tell": 1}, "mean_difference": -0.0683, "mean_absolute_difference_as_percent_of_the_mean_size": 1.6, "mean_absolute_difference_in_changes_between_members_as_percent_of_their_mean_size": 3.9}}}]}